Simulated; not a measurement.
{"formula": "VNi14As", "space_group": "P4/mmm", "property": "electric field gradients and quadrupole couplings", "method": {"name": "r²SCAN", "program": "our DFT code", "known_error": "In our tests on 74 crystals, none a known magnet or with a U, 83 quadrupole couplings lay typically 10% from the measured ones, but small ones can be far off, and in four salts with nearly degenerate d orbitals Fe's Mössbauer splittings were mostly 1.6 to 3 times too large."}, "notes": ["The gradients are for atoms at rest. Vzz is the tensor's principal value of largest size. A coupling is the size of eQVzz/h, for the isotope's tabulated quadrupole moment Q (Stone, IAEA, INDC(NDS)-0833, 2021). A site's number counts its element's sites in the structure's order.", "The gradients are those of the magnetic state, whose order, uneven filling of the orbitals or slight distortion can give a site a gradient or an asymmetry that the structure's symmetry forbids. Where it makes a site's atoms differ, the largest is given. An NQR line leaves out the hyperfine field of that order, which would split it.", "The remaining notes are on the crystal's structure and ground state.", "r²SCAN can give a metal moments that are too large, or that the real one lacks, and can choose the wrong order."], "caution": "Some of these results are doubtful; see the notes after them.", "values": {"sites": {"V": {"Vzz_1e21_V_per_m2": -1.02, "asymmetry": 0.0, "isotope": "51V", "quadrupole_coupling_size_MHz": 1.29, "highest_NQR_line_MHz": 0.276}, "Ni1": {"Vzz_1e21_V_per_m2": 0.43, "asymmetry": 0.0, "isotope": "61Ni", "quadrupole_coupling_size_MHz": 1.67, "highest_NQR_line_MHz": 0.834}, "Ni2": {"Vzz_1e21_V_per_m2": -2.12, "asymmetry": 0.0, "isotope": "61Ni", "quadrupole_coupling_size_MHz": 8.3, "highest_NQR_line_MHz": 4.15}, "Ni3": {"Vzz_1e21_V_per_m2": -1.81, "asymmetry": 0.03, "isotope": "61Ni", "quadrupole_coupling_size_MHz": 7.1, "highest_NQR_line_MHz": 3.55}, "Ni4": {"Vzz_1e21_V_per_m2": -4.7, "asymmetry": 0.11, "isotope": "61Ni", "quadrupole_coupling_size_MHz": 18.4, "highest_NQR_line_MHz": 9.23}, "Ni5": {"Vzz_1e21_V_per_m2": 1.88, "asymmetry": 0.42, "isotope": "61Ni", "quadrupole_coupling_size_MHz": 7.37, "highest_NQR_line_MHz": 3.79}, "As": {"Vzz_1e21_V_per_m2": -0.74, "asymmetry": 0.0, "Vzz_axis": "along c", "isotope": "75As", "quadrupole_coupling_size_MHz": 5.6, "highest_NQR_line_MHz": 2.8}}}, "structure": {"cell": {"a": 4.979, "c": 6.963}, "sites": [["V", "1a", 0, 0, 0], ["Ni", "1b", 0, 0, 0.5], ["Ni", "1d", 0.5, 0.5, 0.5], ["Ni", "2e", 0, 0.5, 0.5], ["Ni", "2f", 0, 0.5, 0], ["Ni", "8r", 0.2488, 0.2488, 0.2521], ["As", "1c", 0.5, 0.5, 0]], "relaxed_in": "r²SCAN", "starting_structure": "a calculated one from the Alexandria database"}, "ground_state": {"method": "r²SCAN", "program": "our DFT code", "energy_above_hull_meV_per_atom": 53, "magnetic_order": "ferrimagnetic"}, "notes_on_the_results": {"notes": ["By Löwdin's projections, As's p orbital along the axis of Vzz holds 1.28 electrons, and the two across it 1.27 each on average. These counts move charge from anions to cations, so they compare only between sites with like neighbours, and to about 0.03 electron. In our tests an imbalance of under 0.2 electron followed the gradient poorly.", "The gradient at Ni1, Ni2, Ni3, Ni4 and Ni5 is less sure than the known error says. In our repeats of gradients over 0.3 × 10²¹ V/m² that passed our other checks, our DFT code's and VASP's sizes differed by over a quarter at 17 of 48 sites of Ni and 12 of 44 of Ir, against 4% of all others.", "At V, Ni1, Ni2, Ni3, Ni4 and Ni5, a coarser mesh of k-points may change the gradient by up to a quarter, or by 0.04 × 10²¹ V/m² where it is small."]}, "run_times": {"this_property": ["Our DFT code, r²SCAN single point with electric field gradients, 2 runs (16 atoms, spin-polarised): 64 s (490 k-points) and 3.6 min (1,134 k-points) on 16 vCPUs (Intel Xeon).", "Our DFT code, r²SCAN single point (16 atoms, 1,210 k-points, spin-polarised): 2.1 min on 16 vCPUs (Intel Xeon).", "Together these used 1.8 vCPU-hours."]}}